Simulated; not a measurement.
{"material": "Au", "structure_type": "fcc", "space_group": "Fm-3m (225)", "method": "Plane-wave PAW DFT, on a perfect, fully ordered crystal. r²SCAN, PBEsol and RPBE each relaxed it at 0 K within its space group, and searched its primitive cell for a lower electronic or magnetic state. Each keeps its own lattice. The main method is r²SCAN, whose lattice and moments any further method takes, with no such search. Spin–orbit coupling is left out unless it's named. Each film or square line is a flawless single crystal at 295 K, with the bulk's bands, and with walls that are assumed to scatter every electron diffusely. Grain boundaries, liners, surface states and confinement are left out, so the narrowest widths only show that model's limit. It's solved in the relaxation-time approximation, in which each state takes the transport time of the nearest patch of the Fermi surface in the bulk's full Boltzmann solution for scattering by phonons. A mean is over 192 evenly spread orientations, as for long grains in series.", "lab_check": "This model passed its lab check on elemental metals' films. With diffuse faces the main method differed from 16 measured rises in resistivity of thin single-crystal films, of 6 elemental metals and nearly all from one laboratory, by 39% on average (12 too low), where our limit for passing is 50%, and gave about half of the one magnet's. It differed from 12 less certain values by a factor of 1.5 on average. An earlier study of this model missed a stricter limit on more films. Lines are unchecked. No compound has a firm check.", "conventional_cell_by_method": {"r²SCAN": {"a_A": 4.1245}, "PBEsol": {"a_A": 4.0826}, "RPBE": {"a_A": 4.1981}}, "primitive_cell_in_r²SCAN": {"vectors_A": [[0.0, 2.0622, 2.0622], [2.0622, 0.0, 2.0622], [2.0622, 2.0622, 0.0]], "fractional_sites": [["Au", 0.0, 0.0, 0.0]]}, "largest_difference_from_a_fuller_solution_on_the_Cartesian_axes_at_5_to_20_nm_percent": {"r²SCAN": 0.1, "PBEsol": 0.6, "RPBE": 0.2, "r²SCAN with spin–orbit coupling": 0.1}, "widths_nm": [2, 3, 4, 5, 7, 10, 15, 20, 30, 50], "mean_resistivity_uohm_cm": {"r²SCAN": {"bulk": 2.81, "film": [18.7, 14.0, 11.6, 10.0, 8.17, 6.69, 5.47, 4.82, 4.15, 3.6], "line": [43.7, 30.2, 23.5, 19.4, 14.7, 11.1, 8.33, 6.93, 5.51, 4.38]}, "PBEsol": {"bulk": 2.35, "film": [17.6, 13.2, 10.8, 9.3, 7.52, 6.11, 4.94, 4.32, 3.67, 3.13], "line": [42.5, 29.2, 22.6, 18.6, 14.0, 10.5, 7.78, 6.41, 5.02, 3.91]}, "RPBE": {"bulk": 3.29, "film": [20.0, 15.1, 12.5, 10.9, 8.9, 7.34, 6.05, 5.37, 4.67, 4.09], "line": [45.7, 31.7, 24.7, 20.4, 15.6, 11.9, 8.99, 7.53, 6.06, 4.89]}, "r²SCAN with spin–orbit coupling": {"bulk": 3.27, "film": [19.6, 14.8, 12.2, 10.6, 8.71, 7.2, 5.94, 5.29, 4.6, 4.04], "line": [44.4, 30.8, 24.0, 19.9, 15.2, 11.6, 8.78, 7.37, 5.95, 4.81]}}, "least_and_most_of_the_orientations_tried_in_r²SCAN_uohm_cm": {"film": {"5 nm": [7.44, 13.0], "10 nm": [5.53, 8.06], "20 nm": [4.36, 5.4]}, "line": {"5 nm": [14.8, 23.2], "10 nm": [9.26, 12.9], "20 nm": [6.22, 7.68]}}, "by_top_face_in_r²SCAN_uohm_cm": {"(001), with the current along [110]": {"film": {"5 nm": 8.67, "10 nm": 6.25, "20 nm": 4.72}, "line": {"5 nm": 14.8, "10 nm": 9.33, "20 nm": 6.29}}, "(001), with the current at right angles to [110]": {"film": {"5 nm": 8.67, "10 nm": 6.25, "20 nm": 4.72}, "line": {"5 nm": 14.9, "10 nm": 9.33, "20 nm": 6.29}}, "(110), with the current along [1-10]": {"film": {"5 nm": 10.9, "10 nm": 7.04, "20 nm": 4.94}, "line": {"5 nm": 14.9, "10 nm": 9.33, "20 nm": 6.29}}, "(110), with the current at right angles to [1-10]": {"film": {"5 nm": 13.0, "10 nm": 8.06, "20 nm": 5.4}, "line": {"5 nm": 23.2, "10 nm": 12.9, "20 nm": 7.68}}, "(111), with the current along [10-1]": {"film": {"5 nm": 8.15, "10 nm": 5.76, "20 nm": 4.42}, "line": {"5 nm": 14.8, "10 nm": 9.26, "20 nm": 6.22}}, "(111), with the current at right angles to [10-1]": {"film": {"5 nm": 8.15, "10 nm": 5.76, "20 nm": 4.42}, "line": {"5 nm": 19.7, "10 nm": 11.3, "20 nm": 6.98}}}, "mean_resistivity_of_a_10_nm_line": {"range_across_methods_as_percent_of_their_mean": 12.0, "over_copper's_in_the_same_functional": {"r²SCAN": 1.37, "PBEsol": 1.31, "RPBE": 1.37, "r²SCAN with spin–orbit coupling": 1.43}}, "mean_resistivity_of_a_5_nm_line": {"range_across_methods_as_percent_of_their_mean": 9.5, "over_copper's_in_the_same_functional": {"r²SCAN": 1.34, "PBEsol": 1.3, "RPBE": 1.33, "r²SCAN with spin–orbit coupling": 1.37}}, "run_times": ["r²SCAN relaxation of the crystal, with a search for lower electronic states, in the DFT code (1 atoms): 16 s on 16 vCPUs (AMD EPYC).", "PBEsol relaxation of the crystal, with a search for lower electronic states, in the DFT code (1 atoms): 14 s on 32 vCPUs (AMD EPYC).", "RPBE relaxation of the crystal, with a search for lower electronic states, in the DFT code (1 atoms): 15 s on 32 vCPUs (AMD EPYC).", "r²SCAN phonons and phonon-limited resistivity, in the DFT code (1 atoms): 109 s on 32 vCPUs (AMD EPYC).", "PBEsol phonons and phonon-limited resistivity, in the DFT code (1 atoms): 90 s on 32 vCPUs (AMD EPYC).", "RPBE phonons and phonon-limited resistivity, in the DFT code (1 atoms): 87 s on 32 vCPUs (AMD EPYC).", "r²SCAN with spin–orbit coupling phonons and phonon-limited resistivity, in the DFT code (1 atoms): 311 s on 32 vCPUs (AMD EPYC)."]}